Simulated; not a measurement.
{"formula": "LiCeSn2Br8", "space_group": "P2/m", "property": "relaxed structure and formation energy", "method": {"name": "r²SCAN+U (U = 1 eV on Ce)", "program": "dft", "known_error": "On oxides and halides of Ce and uranium in our tests, it missed measured formation enthalpies by 0.04 eV per atom on average."}, "notes": ["A learned potential took the relaxation's first steps, and DFT finished it. No distortion of lower symmetry was looked for, except any that an order of spins or orbitals brings, so the crystal may be unstable against one.", "The values with spin–orbit coupling rest on a further run, with no atom moved and the spins started along c. All the others leave it out.", "The hull is built from a list of measured and predicted phases of these elements, in the same method. Most of those were relaxed by a learned potential and then loosely by DFT, which in a few left the potential's cell as it was.", "The energies of the metals with a U, and of O₂, F₂ and Cl₂, each have a shift that is fitted to measured formation enthalpies.", "A label such as Br1 counts that element's sites, in the structure's order.", "The formation energy is relative to bcc Li, Ce's fitted energy, grey Sn and solid Br₂.", "Our list of phases has no other structure of this formula, so none was compared.", "The electrons with a U may settle in several states, and this is the lowest that a search found in this cell. The moment on Ce is the spin alone, without the orbital moment, which opposes the spin and is usually larger.", "The formation energy isn't corrected for spin–orbit coupling.", "In our tests on UO₂, CeO₂ and CeF₃, the gap in r²SCAN+U was about 1 to 3 eV too narrow (against the measured gaps in Chen and Kaltsoyannis, J. Phys. Chem. C 126, 11426, 2022; Lukens et al., Chemical Science, 2023; and Itoh et al., Journal of Luminescence, 2009).", "r²SCAN+U can choose the wrong magnetic order, or give one to a crystal that really has none."], "caution": "Some of these results are doubtful; see the notes after them.", "values": {"formation_energy_eV_per_atom": -1.409, "energy_above_hull_meV_per_atom": 46, "band_gap_eV": 2.11, "gap_is_direct": true, "least_direct_gap_eV": 2.11, "density_g_per_cm3": 4.14, "volume_Å3_per_atom": 34.2, "magnetic_order": "ferromagnetic", "kind_of_order_is_decided_in_this_method": false, "net_moment_μB_per_formula_unit": 1.0, "band_gap_with_spin_orbit_eV": 2.02, "dimensions_of_bonding": 3, "is_polar": false, "nearest_neighbours_Å": {"Li–Br": 2.74, "Sn–Br": 2.84, "Ce–Br": 2.91}, "neighbours": {"Li": "6 Br (4 at 2.74 and 2 at 3.08 Å) [LiBr₆ octahedron, uneven bonds, angles 86 to 94°]", "Ce": "6 Br (2 at 2.91 and 4 at 2.94 Å) [CeBr₆ octahedron, angles 79 to 101°]", "Sn": "6 Br (2 at 2.84, 2 at 3.01 and 2 at 3.13 Å) [SnBr₆ octahedron, uneven bonds]", "Br1": "2 Sn at 2.84 Å and 1 Li at 3.08 Å", "Br2": "1 Ce at 2.91 Å and 2 Sn at 3.13 Å", "Br3": "1 Li at 2.74 Å, 1 Ce at 2.94 Å and 1 Sn at 3.01 Å"}, "lowest_mixture_of_other_formulas": [{"formula": "SnBr2", "space_group": "Pnma", "share_of_atoms": 0.5, "formation_energy_eV_per_atom": -0.831, "structure_is_from": "the Materials Project"}, {"formula": "CeBr3", "space_group": "P6_3/m", "share_of_atoms": 0.333, "formation_energy_eV_per_atom": -2.246, "structure_is_from": "the Materials Project"}, {"formula": "LiBr", "space_group": "P6_3mc", "share_of_atoms": 0.167, "formation_energy_eV_per_atom": -1.743, "structure_is_from": "the Materials Project"}], "energy_above_that_mixture_meV_per_atom": 46}, "structure": {"cell": {"a": 6.733, "b": 8.53, "c": 7.152, "beta": 92.26}, "sites": [["Li", "1a", 0, 0, 0], ["Ce", "1b", 0, 0.5, 0], ["Sn", "2l", 0.5, 0.2374, 0.5], ["Br", "2m", 0.2624, 0, 0.6574], ["Br", "2n", 0.2381, 0.5, 0.6699], ["Br", "4o", 0.234, 0.2346, 0.1519]], "relaxed_in": "r²SCAN+U (U = 1 eV on Ce)", "before_relaxation": {"source": "a calculated one from the Alexandria database", "space_group": "P2/m", "cell": {"a": 6.825, "b": 8.607, "c": 7.193, "beta": 92.27}, "sites": [["Li", "1a", 0, 0, 0], ["Ce", "1b", 0, 0.5, 0], ["Sn", "2l", 0.5, 0.2383, 0.5], ["Br", "2m", 0.2684, 0, 0.662], ["Br", "2n", 0.2455, 0.5, 0.6762], ["Br", "4o", 0.2254, 0.2363, 0.1566]]}}, "notes_on_the_results": {"notes": ["The lowest orders that were compared lie within 1 meV per magnetic atom of each other, so in this method the crystal would order only below about 10 K, if at all, unless other pairs of spins couple more strongly.", "Through its 6 Br, Li shares edges with 2 Ce, and corners with 8 Sn. Through its 6 Br, Ce shares edges with 2 Li, and corners with 8 Sn. Through its 6 Br, Sn shares edges with 2 Sn, and corners with 4 Li and 4 Ce.", "The LiBr in the mixture lies 7 meV per atom below its usual form, which is in space group Fm-3m (COD 9008664).", "The magnetic order is undecided, since the lowest states are too close to rank with confidence.", "Occupations of the f shells' natural orbitals, out of 1 for each spin, with U = 1 eV on Ce: Ce, majority 1.00, 0.04 × 2, 0.03, 0.01 × 3 and minority 0.03, 0.02 × 2, 0.01 × 3, 0.00.", "The band gap is direct, at the zone-boundary point k = (0, 0.5, 0.5). Both edges of the gap belong to the majority spin. Here k is in the reciprocal axes of the conventional cell."]}, "run_times": {"relaxation_and_ground_state": ["The learned potential PET-MAD, first guess at the structure, which DFT may not use (12 atoms): 15 s on 4 vCPUs (AMD EPYC).", "r²SCAN+U single point, with its SCF unconverged (12 atoms, 24 k-points, spin-polarised): 4.3 min on 4 vCPUs (Intel Xeon).", "r²SCAN+U single point (12 atoms, 24 k-points, spin-polarised): 57 s on 16 vCPUs (Intel Xeon).", "r²SCAN+U single point, 13 runs: from 23 s (12 atoms, 16 k-points, light settings) to 78 s (24 atoms, 8 k-points, spin-polarised, light settings) on 4 vCPUs (Intel Xeon), summing to 9.6 min.", "r²SCAN+U search for the lowest filling of the orbitals, 2 runs (12 atoms, 8 k-points, spin-polarised, light settings): 39 s to 4.9 min each on 4 vCPUs (Intel Xeon).", "r²SCAN+U relaxation, 3 runs (spin-polarised): from 88 s (12 atoms, 24 k-points, 9 steps) to 5.1 min (24 atoms, 48 k-points, 2 steps) on 16 vCPUs (Intel Xeon), summing to 8.7 min.", "r²SCAN+U single point with band energies, 3 runs (12 atoms, spin-polarised): from 29 s (16 k-points, bands at 18 k-points) to 87 s (96 k-points, bands at 71 k-points) on 16 vCPUs (Intel Xeon), summing to 2.7 min.", "r²SCAN+U+SOC single point with band energies (12 atoms, 16 k-points, bands at 18 k-points): 87 s on 16 vCPUs (Intel Xeon).", "Together these used 5.0 vCPU-hours."]}}